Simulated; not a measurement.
{"formula": "ZnMn2CrO6", "space_group": "P1", "property": "magnetic moments under pressure", "method": {"name": "r²SCAN+U (U = 1.7 eV on Mn and 1 eV on Cr), from cells of slightly less and more volume with the shape and atoms relaxed, at 0 K", "program": "dft", "known_error": "In our tests of r²SCAN on three strongly magnetic metals, the net moment's fall with pressure was within 12% of the measured one in two of them, but three times too small in YFe₂, and in 29 crystals whose d ln m/d ln V was 1 or more, another meta-GGA found no magnetic order in half, and typically differed by a factor of two in the rest."}, "notes": ["The remaining notes are on the crystal's structure and ground state.", "r²SCAN+U can choose the wrong magnetic order, or give one to a crystal that really has none."], "caution": "The crystal's structure or ground state is in some doubt; see the notes after the results.", "values": {"log_moment_slope_with_log_volume": 0.34, "hydrostatic_bulk_modulus_GPa": 195}, "structure": {"cell": {"a": 4.938, "b": 5.021, "c": 5.299, "alpha": 63.14, "beta": 89.59, "gamma": 61.29}, "sites": [["Zn", "1a", 0, 0, 0], ["Mn", "1a", 0.2656, 0.4667, 0.8317], ["Mn", "1a", 0.7793, 0.4397, 0.3688], ["Cr", "1a", 0.4679, 0.0592, 0.4328], ["O", "1a", 0.062, 0.2755, 0.1439], ["O", "1a", 0.1706, 0.2665, 0.6335], ["O", "1a", 0.4078, 0.5266, 0.152], ["O", "1a", 0.548, 0.5804, 0.6264], ["O", "1a", 0.6747, 0.9125, 0.162], ["O", "1a", 0.8592, 0.9733, 0.6275]], "relaxed_in": "r²SCAN+U (U = 1.7 eV on Mn and 1 eV on Cr)", "starting_structure": "a calculated one from the Alexandria database"}, "ground_state": {"method": "r²SCAN+U", "program": "dft", "energy_above_hull_meV_per_atom": 57, "magnetic_order": "ferromagnetic", "kind_of_order_is_decided_in_this_method": false}, "notes_on_the_results": {"notes": ["With 2% less and more volume (steps of 0.02 in ln V), and the shape and atoms relaxed, in the same magnetic order, the pressure changes by +4.10 and −3.70 GPa, which is a bulk modulus of 195 GPa. Each 1% of volume changes a by 0.25%, b by 0.27% and c by 0.28%, and the angles too.", "The integral of the spin density's size, which is 1.07 μB per atom, changes by −0.65% when squeezed and by +0.72% when stretched, so d ln m/d ln V is 0.34. The net moment doesn't change.", "The remaining notes are on the crystal's structure and ground state.", "The gap depends on the magnetic order: on the k-points of the final runs in r²SCAN+U, an order with opposed spins at +13.1 meV per Mn or Cr atom has a gap of about 0.7 eV, where the given order has none.", "The crystal comes out as a metal with its U, which suits insulators: a U favours moments, and an order of charges or orbitals that would open a gap can be missed."]}, "run_times": {"this_property": ["r²SCAN+U relaxation in a fixed cell, 11 runs (10 atoms, 900 k-points, spin-polarised): from 74 s (2 steps) to 3.1 min (5 steps) on 16 vCPUs, summing to 22 min."]}}